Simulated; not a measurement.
{"formula": "ZrN", "space_group": "Fm-3m", "property": "the elastic constants, and the bulk, shear and Young's moduli", "method": {"name": "small strains, starting from the crystal as relaxed in r²SCAN+D3", "program": "our DFT code", "run_in": "r²SCAN+D3", "as_run": ["Our DFT code strained the relaxed crystal, in r²SCAN+D3."], "in_general": "The cell is strained slightly along each independent direction, its atoms are relaxed, and the elastic constants are read from the stresses, in the ground state's own method and magnetic order. The moduli are Hill's means for a dense polycrystal at 0 K. They say how a perfect crystal gives at first, and nothing of when it yields or breaks. Our DFT code, VASP or ABINIT gives the forces and stresses, and our own scripts fit the constants to them. Outside our DFT code they also relax the atoms, and they correct VASP's stress for its cutoff."}, "notes": ["Our DFT code strained the relaxed crystal, in r²SCAN+D3."], "structure": {"cell": {"a": 4.57}, "sites": [["Zr", "4a", 0, 0, 0], ["N", "4b", 0.5, 0.5, 0.5]], "relaxed_in": "r²SCAN+D3", "starting_structure": "a measured one from the Crystallography Open Database"}, "values": {"bulk_modulus_in_GPa": 271, "shear_modulus_in_GPa": 161, "Young's_modulus_in_GPa": 403}, "notes_on_the_results": {"notes": ["Elastic constants in GPa (atoms relaxed under strains of about 2%): C₁₁ = 577, C₁₂ = 118, C₄₄ = 127.", "A polycrystal, by Hill's mean: bulk modulus 271 GPa, shear modulus 161 GPa, Young's modulus 403 GPa, Poisson's ratio 0.25."]}, "run_times": {"this_calculation": ["Our DFT code, r²SCAN+D3 relaxation in a fixed cell for the elastic constants, 2 runs (2 atoms, 25×25×25 k-mesh, 1 step): 5 to 7 s each on 16 vCPUs (AMD EPYC)."]}}